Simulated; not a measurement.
{"formula": "Rb2MnTeO6", "space_group": "P-31c", "property": "magnetic ordering temperature, exchange couplings and magnons", "method": {"name": "r²SCAN+U (U = 1.7 eV on Mn) fit to collinear orders' energies, with a classical Monte Carlo", "program": "The DFT code and UppASD 6.0.2", "known_error": "On oxides and fluorides with a U it was mostly too low, and came within a quarter of the measured ordering temperature for 7 of 9 in our first test but only 1 of 11 in a second, where it gave 0.1 to 2 times the measured one, and it was far too high for a ferromagnetic iodide."}, "notes": ["These values belong to the calculated collinear order, which may well not be the real one, and another order would have others.", "The couplings are from the energies of collinear orders, with the relaxed crystal held. 10 runs were made, in cells of up to 40 atoms. The k-meshes have 15 to 48 points.", "The model leaves out anisotropy, which can hold a collinear order against a small gain.", "The Curie–Weiss temperature is much rougher than an ordering temperature, and can have the wrong sign where couplings compete.", "A coupling's neighbours are the number of such pairs that an atom of its first site has, on average.", "With the same couplings, quantum spins S would have mean-field and Curie–Weiss temperatures (S + 1)/S times as large as these classical ones.", "With a U the couplings and magnons may still be too strong. Classical spins order too low, which can hide that in the temperature.", "The values leave out spin–orbit coupling.", "The remaining notes are on the crystal's structure and ground state.", "In our tests on oxides, the gap in r²SCAN with a U missed measured ones by 0.5 eV on average, and was about as often too wide as too narrow.", "r²SCAN+U can choose the wrong magnetic order, or give one to a crystal that really has none."], "caution": "Some of these results are doubtful; see the notes after them.", "values": {"neel_temperature_K": null, "mean_field_temperature_K": null, "curie_weiss_temperature_K": -5.9, "model_keeps_the_order": false, "magnon_bandwidth_meV": null, "mean_spins_with_what_they_induce_μB": {"Mn": 3.0}, "chief_couplings": [{"pair": "Mn–Mn", "distance_Å": 5.24, "neighbours": 6, "spins": "67% opposed", "J_meV": -0.25}, {"pair": "Mn–Mn", "distance_Å": 7.13, "neighbours": 6, "spins": "67% opposed", "J_meV": 0.0}, {"pair": "Mn–Mn", "distance_Å": 8.85, "neighbours": 6, "spins": "parallel", "J_meV": 0.0}]}, "structure": {"cell": {"a": 5.243, "c": 12.907}, "sites": [["Rb", "4f", "1/3", "2/3", 0.5397], ["Mn", "2c", "1/3", "2/3", 0.25], ["Te", "2a", 0, 0, 0.25], ["O", "12i", 0.0665, 0.3354, 0.1654]], "relaxed_in": "r²SCAN+U (U = 1.7 eV on Mn)", "starting_structure": "a guess, made by putting other elements into another crystal's structure, and relaxing or resizing it with learned potentials"}, "ground_state": {"method": "r²SCAN+U", "program": "dft", "energy_above_hull_meV_per_atom": 0, "magnetic_order": "antiferromagnetic"}, "notes_on_the_results": {"notes": ["They are fitted to E = −Σ J e·e over pairs of unit vectors, so a positive J favours parallel spins. There are 3 couplings, out to 8.8 Å, which take in those of longer bonds. The fit misses the energies by 0.00 meV per spin, where those energies span 1.0 meV per spin.", "All of one atom's couplings add up to: Mn +0.51 meV. In such a sum each counts as positive where it favours this order. In the model, parallel spins lie 1.0 meV per spin above this order, with the structure held.", "Cooled in UppASD, the model ends in a spiral or canted state, 0.13 meV per spin below this order. That gain is 33.2% of the cooled state's energy. In that state the Mn–Mn pairs at 5.24 Å that are parallel in this order have a mean cosine of −0.50, and the Mn–Mn pairs at 5.24 Å that are opposed in this order have a mean cosine of −0.50.", "In a classical Monte Carlo (UppASD) the cooled state orders at 1.3 K, against 2.9 K in mean field. Since that state isn't the collinear order that was calculated, neither of its temperatures is given as a value. In two directions or three the order has next to no stiffness against a slow twist, since its couplings are weak there, or cancel. The Monte Carlo's figure then rests on what little holds the order together, and on the shape of the sample that was simulated, so it isn't given as a value. Whether and where the real crystal orders would also depend on quantum fluctuations and on the anisotropy, which is left out."]}, "run_times": {"this_property": ["r²SCAN+U single point, 8 runs (40 atoms, spin-polarised): from 6 s (25 k-points) to 23 s (16 k-points) on 16 vCPUs, summing to 99 s.", "r²SCAN+U single point, 2 runs (20 atoms, 48 k-points, spin-polarised): 25 to 36 s each on 4 vCPUs (Intel Xeon).", "UppASD, classical Heisenberg Monte Carlo temperature scan with the model's ground state (4 spins and 36 couplings per cell, supercells of some thousands of spins): 39 s on 16 vCPUs (Intel Xeon).", "Together these used 41 vCPU-minutes."]}}